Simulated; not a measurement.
{"formula": "KCd(NO2)3", "space_group": "R3", "property": "Seebeck coefficient against doping and temperature", "of": {"carriers": "holes"}, "method": {"name": "Boltzmann equation at a constant relaxation time, on r²SCAN's bands with spin–orbit coupling", "program": "The DFT code and BoltzTraP2 26.3.1", "known_error": "In our only tests with gaps over 1 eV in r²SCAN, on three oxides and TiCoSb, whose gaps reach 2.2 eV, it fell short of all 14 measured coefficients, typically by a third."}, "notes": ["BoltzTraP2 interpolated the bands from 219 k-points that symmetry leaves distinct, and misses further points near the edges by about 1 meV.", "Each mass is that of one parabolic band with as many holes and the same conductivity or Seebeck coefficient.", "The values without an axis are for grains of all orientations side by side.", "While one sign of carrier conducts, the coefficient depends on how the relaxation time changes with energy, and not on its length. The second set of values has scattering in proportion to the density of states, which in doped crystals missed measurements by more, nearly always falling short, and sometimes had the wrong sign.", "Doping only moves the Fermi level in the static crystal's bands, which is crude at 10²¹ per cm³. Phonon drag and polarons are left out, and whether the crystal can be so doped or so heated isn't calculated.", "The remaining notes are on the crystal's structure and ground state.", "The gap in r²SCAN is typically 20 to 30% too narrow, by our tests."], "caution": "Some of these results are doubtful; see the notes after them.", "structure": {"cell": {"a": 7.589, "c": 9.032}, "sites": [["K", "3a", 0, 0, 0], ["Cd", "3a", 0, 0, 0.4726], ["N", "9b", 0.1676, 0.3882, 0.317], ["O", "9b", -0.0004, 0.2331, 0.289], ["O", "9b", 0.1146, 0.7385, 0.4253]], "relaxed_in": "r²SCAN", "starting_structure": "a measured one from the Crystallography Open Database"}, "values": {"net_doping_per_cm3": [1e+18, 1e+19, 1e+20, 1e+21], "seebeck_coefficient_microvolt_per_K": {"300 K": [720, 522, 323, 126], "600 K": [773, 575, 376, 177], "900 K": [803, 605, 406, 207]}, "seebeck_coefficient_with_scattering_by_density_of_states_microvolt_per_K": {"300 K": [718, 520, 322, 128], "600 K": [775, 577, 378, 180], "900 K": [805, 607, 408, 209]}, "seebeck_coefficient_by_axis_microvolt_per_K": {"a": {"300 K": [720, 521, 323, 126], "600 K": [773, 574, 376, 177], "900 K": [802, 604, 405, 206]}, "c": {"300 K": [721, 522, 324, 127], "600 K": [775, 576, 378, 179], "900 K": [805, 607, 408, 209]}}, "conductivity_over_relaxation_time_1e18_per_ohm_m_s": {"300 K": [0.016, 0.16, 1.6, 15], "600 K": [0.015, 0.15, 1.5, 14], "900 K": [0.014, 0.14, 1.4, 14]}, "conductivity_over_relaxation_time_by_axis_1e18_per_ohm_m_s": {"a": {"300 K": [0.016, 0.16, 1.6, 16], "600 K": [0.015, 0.15, 1.5, 15], "900 K": [0.014, 0.14, 1.4, 14]}, "c": {"300 K": [0.015, 0.15, 1.5, 15], "600 K": [0.014, 0.14, 1.4, 14], "900 K": [0.014, 0.14, 1.3, 13]}}, "fermi_level_below_the_valence_band_top_eV": {"300 K": [-0.16, -0.1, -0.04, 0.04], "600 K": [-0.36, -0.25, -0.12, 0.02], "900 K": [-0.58, -0.4, -0.22, -0.02]}, "conductivity_mass_in_electron_masses": {"300 K": [1.8, 1.8, 1.8, 1.9], "600 K": [1.9, 1.9, 1.9, 2.0], "900 K": [2.0, 2.0, 2.0, 2.1]}, "seebeck_mass_in_electron_masses": {"300 K": [5.8, 5.8, 5.7, 4.8], "600 K": [4.4, 4.4, 4.3, 3.9], "900 K": [3.7, 3.7, 3.6, 3.4]}, "highest_power_factor_over_relaxation_time_1e10_W_per_m_K2_s": {"300 K": 26, "600 K": 45, "900 K": 58}, "doping_at_that_power_factor_per_cm3": {"300 K": 6e+20, "600 K": 1e+21, "900 K": 1e+21}, "seebeck_coefficient_at_that_power_factor_microvolt_per_K": {"300 K": 175, "600 K": 177, "900 K": 207}, "gap_of_these_bands_eV": 2.68}, "ground_state": {"method": "r²SCAN", "program": "dft", "energy_above_hull_meV_per_atom": 112, "magnetic_order": "none"}, "notes_on_the_results": {"notes": ["The bands have a gap of 2.68 eV, against a gap of 2.68 eV without spin–orbit coupling.", "Within 0.3 eV of their top, the valence bands have maxima at Γ (one valley, shared by 2 bands).", "The highest power factor is sought among the dopings of 10¹⁷ to 10²¹ per cm³ that give the coefficient the carriers' own sign, and leave the Fermi level within 0.5 eV of the gap. At 600 and 900 K it is still rising at one of those limits.", "The remaining notes are on the crystal's structure and ground state.", "Learned potentials relaxed some other structures of this formula and put them higher, and DFT didn't calculate them, so one may still be lower."]}, "run_times": {"this_property": ["r²SCAN+SOC single point with band energies, 3 runs (11 atoms, 54 k-points): from 12 s (bands at 46 k-points) to 40 s (bands at 172 k-points) on 16 vCPUs (Intel Xeon), summing to 71 s.", "BoltzTraP2, band interpolation and Boltzmann transport (11 atoms, 12 bands, 219 irreducible k-points): 7 s on 4 vCPUs (AMD EPYC).", "BoltzTraP2, band interpolation and search for valleys (11 atoms, 12 bands, 219 irreducible k-points): 4 s on 4 vCPUs (AMD EPYC).", "Together these used 20 vCPU-minutes."]}}